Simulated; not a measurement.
{"series": "GaN with 24 X on cation sites, in a cell of 48 formula units, stress-free", "what_changes": "the element X", "about": "These values are gathered from the members' own records, and the series may have further members that aren't given here. A pair of members is compared in the methods that have both. The methods disagree on it if two put it in opposite orders, each by more than any stated margin, and it's otherwise too close to tell if one is within that margin. Signs are counted likewise. A percentage is null where the mean size is within the margin. Agreement between methods doesn't show that they're right.", "quantities": [{"quantity": "the rock salt phase's energy over the wurtzite phase's, in meV per formula unit", "methods_and_checks": ["DFT, from structures that the learned potential PET-MAD proposed. Each semilocal functional has its own relaxations, and any other method is a single point on those of r²SCAN+rVV10. Rock salt's cations are always quasi-random. The nearest checks against measurements follow, for r²SCAN+rVV10. The dopant's share past which rock salt is lower than wurtzite, against where it first appears in films: 33% off on 4 values (mark 25%). This missed our marks. It's 49% against 35 to 40% in AlScN, 37% against 58% in ZnMgO, and 19% against 30% in AlCrN."], "members": [{"member": "Sc", "r²SCAN+rVV10": 135.0, "r²SCAN": 190.6, "PBEsol": 119.5, "LDA": 99.2, "HSE06": 192.6}, {"member": "Y", "note": "Its own record lists a doubt. In r²SCAN, the rock salt phase distorted past our own limit of 0.40 Å rms.", "r²SCAN+rVV10": 230.5, "PBEsol": 215.2, "LDA": 209.2, "HSE06": 279.4}, {"member": "Gd", "note": "No value, as the rock salt phase distorted past our own limit of 0.40 Å rms."}, {"member": "La", "note": "No value, as the wurtzite phase stayed polar, but distorted past our own limit of 0.40 Å rms."}, {"member": "Lu", "note": "Its own record lists a doubt. In r²SCAN, the rock salt phase distorted past our own limit of 0.40 Å rms.", "r²SCAN+rVV10": 222.7, "PBEsol": 207.8, "LDA": 203.9, "HSE06": 286.6}, {"member": "In", "note": "Its own record lists a doubt. In r²SCAN, the rock salt phase distorted past our own limit of 0.40 Å rms.", "r²SCAN+rVV10": 612.0, "PBEsol": 613.7, "LDA": 628.2, "HSE06": 708.2}, {"member": "Er", "r²SCAN+rVV10": 229.9, "r²SCAN": 271.0, "PBEsol": 217.4, "LDA": 211.7, "HSE06": 287.6}], "agreement": {"margin": 2.0, "all methods": {"on_each_member's_sign": {"agree": 5, "disagree": 0}, "on_each_pair's_order": {"agree": 7, "disagree": 1, "too_close_to_tell": 2}}, "PBEsol against r²SCAN+rVV10": {"on_each_member's_sign": {"agree": 5, "disagree": 0}, "on_each_pair's_order": {"agree": 9, "disagree": 0, "too_close_to_tell": 1}, "mean_difference": -11.3, "mean_absolute_difference_as_percent_of_the_mean_size": 4.2, "mean_absolute_difference_in_changes_between_members_as_percent_of_their_mean_size": 3.9}, "LDA against r²SCAN+rVV10": {"on_each_member's_sign": {"agree": 5, "disagree": 0}, "on_each_pair's_order": {"agree": 9, "disagree": 0, "too_close_to_tell": 1}, "mean_difference": -15.6, "mean_absolute_difference_as_percent_of_the_mean_size": 7.7, "mean_absolute_difference_in_changes_between_members_as_percent_of_their_mean_size": 11.1}, "HSE06 against r²SCAN+rVV10": {"on_each_member's_sign": {"agree": 5, "disagree": 0}, "on_each_pair's_order": {"agree": 7, "disagree": 1, "too_close_to_tell": 2}, "mean_difference": 64.9, "mean_absolute_difference_as_percent_of_the_mean_size": 22.7, "mean_absolute_difference_in_changes_between_members_as_percent_of_their_mean_size": 10.5}, "r²SCAN against r²SCAN+rVV10": {"on_each_member's_sign": {"agree": 2, "disagree": 0}, "on_each_pair's_order": {"agree": 1, "disagree": 0}, "mean_difference": 48.3, "mean_absolute_difference_as_percent_of_the_mean_size": 26.5, "mean_absolute_difference_in_changes_between_members_as_percent_of_their_mean_size": 15.3}}}, {"quantity": "the wurtzite phase's gap, in eV", "methods_and_checks": ["DFT, from structures that the learned potential PET-MAD proposed. Each semilocal functional has its own relaxations, and any other method is a single point on those of r²SCAN+rVV10. The gap counts a defect's level. The nearest checks against measurements follow. The HSE06 gap, against AlScN, AlBN, AlYN and ZnMgO films: 12% off on 13 values (mark 10%); the changes are 39% off; 7 of 8 go the right way. This missed our marks."], "members": [{"member": "Sc", "r²SCAN+rVV10": 3.07, "r²SCAN": 3.11, "PBEsol": 2.63, "LDA": 2.74, "HSE06": 3.85}, {"member": "Y", "r²SCAN+rVV10": 2.19, "r²SCAN": 2.23, "PBEsol": 1.8, "LDA": 1.89, "HSE06": 2.94}, {"member": "Gd", "r²SCAN+rVV10": 2.02, "r²SCAN": 2.05, "PBEsol": 1.62, "LDA": 1.72, "HSE06": 2.76}, {"member": "La", "note": "No value, as the wurtzite phase stayed polar, but distorted past our own limit of 0.40 Å rms."}, {"member": "Lu", "r²SCAN+rVV10": 2.4, "r²SCAN": 2.43, "PBEsol": 1.99, "LDA": 2.17, "HSE06": 3.19}, {"member": "In", "r²SCAN+rVV10": 0.9, "r²SCAN": 0.9, "PBEsol": 0.53, "LDA": 0.68, "HSE06": 1.68}, {"member": "Er", "r²SCAN+rVV10": 2.22, "r²SCAN": 2.24, "PBEsol": 1.82, "LDA": 1.96, "HSE06": 2.97}], "agreement": {"margin": 0.03, "all methods": {"on_each_member's_sign": {"agree": 6, "disagree": 0}, "on_each_pair's_order": {"agree": 14, "disagree": 0, "too_close_to_tell": 1}}, "r²SCAN against r²SCAN+rVV10": {"on_each_member's_sign": {"agree": 6, "disagree": 0}, "on_each_pair's_order": {"agree": 14, "disagree": 0, "too_close_to_tell": 1}, "mean_difference": 0.0267, "mean_absolute_difference_as_percent_of_the_mean_size": 1.3, "mean_absolute_difference_in_changes_between_members_as_percent_of_their_mean_size": 2.2}, "PBEsol against r²SCAN+rVV10": {"on_each_member's_sign": {"agree": 6, "disagree": 0}, "on_each_pair's_order": {"agree": 14, "disagree": 0, "too_close_to_tell": 1}, "mean_difference": -0.402, "mean_absolute_difference_as_percent_of_the_mean_size": 18.8, "mean_absolute_difference_in_changes_between_members_as_percent_of_their_mean_size": 3.4}, "LDA against r²SCAN+rVV10": {"on_each_member's_sign": {"agree": 6, "disagree": 0}, "on_each_pair's_order": {"agree": 14, "disagree": 0, "too_close_to_tell": 1}, "mean_difference": -0.273, "mean_absolute_difference_as_percent_of_the_mean_size": 12.8, "mean_absolute_difference_in_changes_between_members_as_percent_of_their_mean_size": 6.7}, "HSE06 against r²SCAN+rVV10": {"on_each_member's_sign": {"agree": 6, "disagree": 0}, "on_each_pair's_order": {"agree": 14, "disagree": 0, "too_close_to_tell": 1}, "mean_difference": 0.765, "mean_absolute_difference_as_percent_of_the_mean_size": 35.9, "mean_absolute_difference_in_changes_between_members_as_percent_of_their_mean_size": 3.1}}}, {"quantity": "the barrier to uniform reversal by the layered hexagonal structure, in meV per formula unit", "methods_and_checks": ["DFT, from structures that the learned potential PET-MAD proposed. Each semilocal functional has its own relaxations, and any other method is a single point on those of r²SCAN+rVV10. A barrier is its top over the starting state, so it leaves out the larger climb from any lower structure on the way. Barriers have no measured values. The nearest checks against measurements follow, for r²SCAN+rVV10. The steepest slope of a uniform reversal's energy against its polarisation, in stress-free cells, against alloy films' coercive fields: 4.0 times as large on 9 values (mark 50%). This missed our marks. In clamped AlScN it's 6 times. Films switch by nuclei and moving walls. That slope's relative changes, against those of coercive fields: the changes are 39% off; 12 of 14 go the right way. This met our marks."], "members": [{"member": "Sc", "r²SCAN+rVV10": 78.8, "r²SCAN": 90.6, "PBEsol": 64.3, "LDA": 57.6, "HSE06": 87.9}, {"member": "Y", "r²SCAN+rVV10": 142.6, "r²SCAN": 149.4, "PBEsol": 123.9, "LDA": 126.7, "HSE06": 146.6}, {"member": "Gd", "r²SCAN+rVV10": 172.3, "r²SCAN": 177.1, "PBEsol": 153.9, "LDA": 158.4, "HSE06": 176.7}, {"member": "La", "note": "No value, as the wurtzite phase stayed polar, but distorted past our own limit of 0.40 Å rms."}, {"member": "Lu", "r²SCAN+rVV10": 129.1, "r²SCAN": 138.6, "PBEsol": 115.6, "LDA": 115.4, "HSE06": 138.5}, {"member": "In", "r²SCAN+rVV10": 372.0, "r²SCAN": 379.9, "PBEsol": 364.4, "LDA": 379.1, "HSE06": 387.4}, {"member": "Er", "r²SCAN+rVV10": 140.8, "r²SCAN": 148.8, "PBEsol": 124.8, "LDA": 126.5, "HSE06": 149.1}], "agreement": {"margin": 2.0, "all methods": {"on_each_member's_sign": {"agree": 6, "disagree": 0}, "on_each_pair's_order": {"agree": 14, "disagree": 0, "too_close_to_tell": 1}}, "r²SCAN against r²SCAN+rVV10": {"on_each_member's_sign": {"agree": 6, "disagree": 0}, "on_each_pair's_order": {"agree": 14, "disagree": 0, "too_close_to_tell": 1}, "mean_difference": 8.13, "mean_absolute_difference_as_percent_of_the_mean_size": 4.7, "mean_absolute_difference_in_changes_between_members_as_percent_of_their_mean_size": 2.7}, "PBEsol against r²SCAN+rVV10": {"on_each_member's_sign": {"agree": 6, "disagree": 0}, "on_each_pair's_order": {"agree": 14, "disagree": 0, "too_close_to_tell": 1}, "mean_difference": -14.8, "mean_absolute_difference_as_percent_of_the_mean_size": 8.6, "mean_absolute_difference_in_changes_between_members_as_percent_of_their_mean_size": 4.5}, "LDA against r²SCAN+rVV10": {"on_each_member's_sign": {"agree": 6, "disagree": 0}, "on_each_pair's_order": {"agree": 14, "disagree": 0, "too_close_to_tell": 1}, "mean_difference": -12.0, "mean_absolute_difference_as_percent_of_the_mean_size": 8.3, "mean_absolute_difference_in_changes_between_members_as_percent_of_their_mean_size": 9.3}, "HSE06 against r²SCAN+rVV10": {"on_each_member's_sign": {"agree": 6, "disagree": 0}, "on_each_pair's_order": {"agree": 14, "disagree": 0, "too_close_to_tell": 1}, "mean_difference": 8.43, "mean_absolute_difference_as_percent_of_the_mean_size": 4.9, "mean_absolute_difference_in_changes_between_members_as_percent_of_their_mean_size": 4.6}}}, {"quantity": "the barrier on the lowest free path found, in meV per formula unit", "methods_and_checks": ["DFT, from structures that the learned potential PET-MAD proposed. Each semilocal functional has its own relaxations, and any other method is a single point on those of r²SCAN+rVV10. A barrier is its top over the starting state, so it leaves out the larger climb from any lower structure on the way. On a free path the rows of atoms needn't reverse in step, so its barrier depends on the cell's size. The main method is r²SCAN+rVV10. The other methods have only the saddle that is highest in the main one. Barriers have no measured values. The nearest checks against measurements follow, for r²SCAN+rVV10. The steepest slope of a uniform reversal's energy against its polarisation, in stress-free cells, against alloy films' coercive fields: 4.0 times as large on 9 values (mark 50%). This missed our marks. In clamped AlScN it's 6 times. Films switch by nuclei and moving walls. That slope's relative changes, against those of coercive fields: the changes are 39% off; 12 of 14 go the right way. This met our marks."], "members": [{"member": "Sc", "note": "Its own record lists a doubt. In r²SCAN and LDA no saddle was found near the free path's top, so it has no value there.", "r²SCAN+rVV10": 53.7, "PBEsol": 48.7, "HSE06": 56.8}, {"member": "Y", "r²SCAN+rVV10": 38.8, "r²SCAN": 37.6, "PBEsol": 36.5, "LDA": 37.6, "HSE06": 36.8}, {"member": "Gd", "r²SCAN+rVV10": 42.9, "r²SCAN": 40.3, "PBEsol": 40.2, "LDA": 42.0, "HSE06": 38.7}, {"member": "La", "note": "No value, as the wurtzite phase stayed polar, but distorted past our own limit of 0.40 Å rms."}, {"member": "Lu", "r²SCAN+rVV10": 57.0, "r²SCAN": 55.0, "PBEsol": 54.2, "LDA": 56.8, "HSE06": 51.9}, {"member": "In", "r²SCAN+rVV10": 103.0, "r²SCAN": 95.8, "PBEsol": 95.3, "LDA": 102.8, "HSE06": 92.6}, {"member": "Er", "note": "Its own record lists a doubt. The free path's top lies at 1.02 eV a cell in PET-MAD and 2.33 in r²SCAN+rVV10, where an atom has moved 0.18 Å from the path. So the search is a poor guide here, and it wasn't tested that this saddle still joins the two states.", "r²SCAN": 47.1, "PBEsol": 45.8, "LDA": 48.2, "HSE06": 44.7}]}, {"quantity": "the polarisation that reverses by the layered hexagonal structure, in μC/cm²", "methods_and_checks": ["DFT, from structures that the learned potential PET-MAD proposed. Each semilocal functional has its own relaxations, and any other method is a single point on those of r²SCAN+rVV10. The nearest checks against measurements follow, for r²SCAN+rVV10. The polarisation, against the remanent one of AlScN, AlBN, AlYN, AlGdN, GaScN and ZnMgO films: 7% off on 15 values (mark 10%); the changes are 37% off; 6 of 6 go the right way. This met our marks."], "members": [{"member": "Sc", "r²SCAN+rVV10": 100.9, "r²SCAN": 103.0, "PBEsol": 101.3, "LDA": 99.6}, {"member": "Y", "r²SCAN+rVV10": 82.8, "r²SCAN": 83.7, "PBEsol": 83.4, "LDA": 83.9}, {"member": "Gd", "r²SCAN+rVV10": 86.9, "r²SCAN": 86.2, "PBEsol": 87.5, "LDA": 88.5}, {"member": "La", "note": "No value, as the wurtzite phase stayed polar, but distorted past our own limit of 0.40 Å rms."}, {"member": "Lu", "r²SCAN+rVV10": 95.0, "r²SCAN": 96.2, "PBEsol": 96.2, "LDA": 97.1}, {"member": "In", "r²SCAN+rVV10": 118.9, "r²SCAN": 118.2, "PBEsol": 118.9, "LDA": 121.5}, {"member": "Er", "r²SCAN+rVV10": 89.1, "r²SCAN": 90.2, "PBEsol": 90.2, "LDA": 91.0}], "agreement": {"margin": 0.3, "all methods": {"on_each_member's_sign": {"agree": 6, "disagree": 0}, "on_each_pair's_order": {"agree": 15, "disagree": 0}}, "r²SCAN against r²SCAN+rVV10": {"on_each_member's_sign": {"agree": 6, "disagree": 0}, "on_each_pair's_order": {"agree": 15, "disagree": 0}, "mean_difference": 0.65, "mean_absolute_difference_as_percent_of_the_mean_size": 1.2, "mean_absolute_difference_in_changes_between_members_as_percent_of_their_mean_size": 8.7}, "PBEsol against r²SCAN+rVV10": {"on_each_member's_sign": {"agree": 6, "disagree": 0}, "on_each_pair's_order": {"agree": 15, "disagree": 0}, "mean_difference": 0.65, "mean_absolute_difference_as_percent_of_the_mean_size": 0.7, "mean_absolute_difference_in_changes_between_members_as_percent_of_their_mean_size": 3.5}, "LDA against r²SCAN+rVV10": {"on_each_member's_sign": {"agree": 6, "disagree": 0}, "on_each_pair's_order": {"agree": 15, "disagree": 0}, "mean_difference": 1.33, "mean_absolute_difference_as_percent_of_the_mean_size": 1.8, "mean_absolute_difference_in_changes_between_members_as_percent_of_their_mean_size": 10.0}}}]}